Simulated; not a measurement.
{"formula": "Ba4RhI2Cl", "space_group": "P2/m", "property": "optical response and colour of a metal", "method": {"name": "r²SCAN+rVV10", "program": "dft", "known_error": "In our tests on 21 metals, its reflectance near 633 nm missed the measured one by 4 percentage points in the median, but by 19 to 28 in copper, TiN and AuAl₂, and in an earlier test by 38 in VN."}, "notes": ["The spectrum is that of independent particles, without local fields or spin–orbit coupling. The free electrons' damping isn't calculated, but taken as 0.1 eV. The transitions between bands are smeared by 0.1 eV, and their lifetimes, which would smooth peaks and dips, are left out.", "A reflectance is a flat surface's at normal incidence, and the colour is that of its mirror reflection in daylight. They and ε are means over polarisations. The film is free-standing and has that mean ε, and the sunlight is AM1.5G. The sphere is far smaller than the wavelength, and a value for a range is a mean over photon energy.", "The lowest plasmon is taken as the first energy at which ε₁ rises through zero with an ε₂ under 2, or under 5 if that zero is sharp. The strongest peak of energy loss can lie far higher. Over 8 eV ε₁ often grazes zero, so the plasmon can be many eV wide, and another zero could have counted. Its energy hasn't been tested against measurement."], "structure": {"cell": {"a": 8.071, "b": 4.508, "c": 8.709, "beta": 105.06}, "sites": [["Ba", "2m", 0.2329, 0, 0.7937], ["Ba", "2n", 0.2224, 0.5, 0.2025], ["Rh", "1a", 0, 0, 0], ["I", "1f", 0, 0.5, 0.5], ["I", "1g", 0.5, 0, 0.5], ["Cl", "1e", 0.5, 0.5, 0]], "relaxed_in": "r²SCAN+rVV10", "starting_structure": "a calculated one from the Alexandria database"}, "values": {"unscreened_plasma_energy_of_free_electrons_eV": 2.31, "least_unscreened_plasma_energy_over_polarisations_eV": 1.08, "polarisation_of_plasmon_and_onset": "in the direction in which the crystal conducts best", "lowest_plasmon_eV": 17.47, "interband_onset_eV": null, "reflectance_percent": {"450 nm": 26, "550 nm": 24, "633 nm": 25, "650 nm": 25}, "permittivity_at_633_nm": {"ε1": 5.2, "ε2": 5.4}, "interband_ε2": {"0.5 eV": 11, "0.75 eV": 4.9, "1 eV": 2.6, "1.25 eV": 2.1, "1.5 eV": 2.5, "2 eV": 5.3, "3 eV": 4.6, "5 eV": 2.6}, "colour_CIELAB": {"L*": 57, "a*": -1, "b*": -3, "C*": 3}, "sunlight_absorbed_by_an_opaque_piece_percent": 70, "daylight_through_a_10_nm_film_percent": 57, "width_of_hyperbolic_range_eV": 0.46, "absorption_of_a_small_sphere_in_water_um2_per_um3": {"400 to 700 nm": 17, "700 to 1350 nm": 12}, "mean_interband_ε2_from_800_to_2500_nm": 3.9}, "ground_state": {"method": "r²SCAN+rVV10", "program": "dft", "energy_above_hull_meV_per_atom": 32, "magnetic_order": "none"}, "notes_on_the_results": {"notes": ["The free electrons' plasma energy is 2.31 eV (3.5 along b, 1.6 nearly perpendicular to the ab plane and 1.1 at 5° from a). The plasmon is given for light polarised in the direction in which the crystal conducts best. That polarisation's ε₁ first rises through zero at 1.45 eV, but with an ε₂ of 2.3 that is too damped to count as a plasmon. With such a loss a zero counts only if its width is under a fifth of its energy, and this one's width is 0.55 eV. The lowest zero that is sharp, or has little loss, is the plasmon at 17.47 eV.", "Up to 8 eV, the mean ε₂ of the transitions between bands has local peaks of 6.9 at 2.6 eV and 4.9 at 7.5 eV. For light polarised in the direction in which the crystal conducts best, the ε₂ of the transitions between bands is already over 1 at 0.3 eV, the lowest energy that is looked at, so no onset is given. A clear window, in which it stays under 1 just above the plasmon, is looked for only where the plasmon lies under 5 eV.", "At 633 nm, by axis, ε is 2.2 + 2.9i along b, 5.0 + 6.0i at 42° from c and 8.3 + 7.4i at 27° from a. Depending on the polarisation, the reflectance runs from 15 to 32%, a contrast of 17 points.", "Between 0.5 and 5 eV, a small sphere of it in water absorbs with its most prominent peak at 1.21 eV, where its cross-section for each volume is 22 μm² per μm³ and ε is −3.2 + 2.2i for the polarisation that absorbs most. By 5 eV that cross-section has risen further, to 31. The sphere's plasmon needs ε₁ near −3.5 and a small ε₂.", "From 0.82 eV to 1.28 eV the crystal is hyperbolic: ε₁ is negative for one polarisation and positive for another, and in both larger in size than ε₂. The loss matters least at 1.14 eV, where ε is −4.5 + 2.4i along b and 6.6 + 3.6i at 12° from a. Its lower end is set by the positive ε₁, and just beyond it ε is 4.5 + 4.5i at 9° from a. Its upper end is set by the negative ε₁, and just beyond it ε is −1.9 + 2.0i along b."]}, "run_times": {"this_property": ["r²SCAN+rVV10 single point with independent-particle optics (8 atoms, 200 k-points, 100-point k-mesh for the optics, 156 bands, k·p interpolation between the k-points): 19 s on 16 vCPUs (AMD EPYC)."]}}